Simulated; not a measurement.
{"formula": "LaPt3Ga6", "space_group": "P2_1/m", "property": "plasma frequency and Fermi velocity", "method": {"name": "r²SCAN", "program": "The DFT code and BoltzTraP2 26.3.1", "known_error": "In our tests on 28 metals, its plasma frequencies missed the measured ones by 13% in the median and were mostly too high, most of all in the magnets Fe and FeSn, at 1.7 and 2.6 times the measured."}, "notes": ["BoltzTraP2 interpolated the bands from 3271 irreducible k-points. The sums over the Fermi surface are at 300 K, without spin–orbit coupling. The plasma frequency is Drude's, unscreened. All electrons are taken to have one mean free path λ, which isn't calculated. Correlations that make electrons heavier are left out."], "values": {"plasma_frequency_eV": 4.01, "rms_fermi_velocity_1e5_m_per_s": 5.84, "resistivity_times_mean_free_path_1e-16_ohm_m2": 19.1, "lowest_plasma_frequency_eV": 2.39, "highest_plasma_frequency_eV": 5.62, "resistivity_times_mean_free_path_along_best_axis_1e-16_ohm_m2": 10.0, "resistivity_times_mean_free_path_along_worst_axis_1e-16_ohm_m2": 47.3}, "structure": {"cell": {"a": 8.945, "b": 4.326, "c": 9.41, "beta": 92.53}, "sites": [["La", "2e", 0.0542, 0.25, 0.2977], ["Pt", "2e", 0.1784, 0.25, 0.9012], ["Pt", "2e", 0.4033, 0.25, 0.16], ["Pt", "2e", 0.7174, 0.25, 0.483], ["Ga", "2e", 0.1868, 0.25, 0.6236], ["Ga", "2e", 0.4285, 0.25, 0.4324], ["Ga", "2e", 0.463, 0.25, 0.9031], ["Ga", "2e", 0.6922, 0.25, 0.2097], ["Ga", "2e", 0.7034, 0.25, 0.7496], ["Ga", "2e", 0.8969, 0.25, 0.9643]], "relaxed_in": "r²SCAN", "starting_structure": "a calculated one from the Alexandria database"}, "ground_state": {"method": "r²SCAN", "program": "dft", "energy_above_hull_meV_per_atom": 42, "magnetic_order": "none"}, "notes_on_the_results": {"notes": ["The plasma frequency is 5.62 eV along b, 3.30 at 8° from [10−1] and 2.39 at 11° from [101], with a root mean square of 4.01. On their own k-mesh, these sums have 0.33 states per eV and atom at the Fermi level.", "The resistivity times λ is 10.0 × 10⁻¹⁶ Ω m² along b, 27.6 at 8° from [10−1] and 47.3 at 11° from [101], with a harmonic mean of 19.1."]}, "run_times": {"this_property": ["r²SCAN single point with band energies, 13 runs (20 atoms, 126 k-points): from 38 s (bands at 64 k-points) to 2.8 min (bands at 320 k-points) on 16 vCPUs (Intel Xeon), summing to 25 min.", "BoltzTraP2, band interpolation and Boltzmann transport, 4 runs (20 atoms): from 4 s (10 bands, 64 irreducible k-points) to 15 s (11 bands, 1,166 irreducible k-points) on 4 vCPUs (AMD EPYC), summing to 30 s.", "BoltzTraP2, band interpolation and Boltzmann transport (20 atoms, 11 bands, 3,271 irreducible k-points): 29 s on 32 vCPUs (Intel Xeon).", "Together these used 7.0 vCPU-hours."]}}